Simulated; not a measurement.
{"formula": "LiPb", "space_group": "Pm-3m", "property": "optical response and colour of a metal", "method": {"name": "r²SCAN", "program": "dft", "known_error": "In our tests on 21 metals, its reflectance near 633 nm missed the measured one by 4 percentage points in the median, but by 19 to 28 in copper, TiN and AuAl₂, and in an earlier test by 38 in VN."}, "notes": ["The spectrum is that of independent particles, without local fields or spin–orbit coupling. The free electrons' damping isn't calculated, but taken as 0.1 eV. The transitions between bands are smeared by 0.1 eV, and their lifetimes, which would smooth peaks and dips, are left out.", "A reflectance is a flat surface's at normal incidence, and the colour is that of its mirror reflection in daylight. They and ε are means over polarisations. The film is free-standing and has that mean ε, and the sunlight is AM1.5G. The sphere is far smaller than the wavelength, and a value for a range is a mean over photon energy.", "The lowest plasmon is taken as the first energy at which ε₁ rises through zero with an ε₂ under 2, or under 5 if that zero is sharp. The strongest peak of energy loss can lie far higher. Over 8 eV ε₁ often grazes zero, so the plasmon can be many eV wide, and another zero could have counted. Its energy hasn't been tested against measurement."], "values": {"unscreened_plasma_energy_of_free_electrons_eV": 9.57, "lowest_plasmon_eV": 12.71, "interband_onset_eV": null, "reflectance_percent": {"450 nm": 95, "550 nm": 96, "633 nm": 97, "650 nm": 97}, "permittivity_at_633_nm": {"ε1": -24, "ε2": 2.0}, "interband_ε2": {"0.5 eV": 58, "0.75 eV": 13, "1 eV": 5.0, "1.25 eV": 2.6, "1.5 eV": 1.5, "2 eV": 0.72, "3 eV": 0.35, "5 eV": 6.7}, "plasmonic_quality_−ε1/ε2_at_633_nm": 12, "colour_CIELAB": {"L*": 99, "a*": 0, "b*": 1, "C*": 1}, "sunlight_absorbed_by_an_opaque_piece_percent": 5, "daylight_through_a_10_nm_film_percent": 44, "absorption_of_a_small_sphere_in_water_um2_per_um3": {"400 to 700 nm": 6.4, "700 to 1350 nm": 0.36}, "mean_interband_ε2_from_800_to_2500_nm": 11}, "structure": {"cell": {"a": 3.54}, "sites": [["Li", "1a", 0, 0, 0], ["Pb", "1b", 0.5, 0.5, 0.5]], "relaxed_in": "r²SCAN", "starting_structure": "a measured one from the Crystallography Open Database"}, "ground_state": {"method": "r²SCAN", "program": "dft", "energy_above_hull_meV_per_atom": 0, "magnetic_order": "none"}, "notes_on_the_results": {"notes": ["The mean ε₁ first rises through zero at 4.28 eV, but with an ε₂ of 4.7 that is too damped to count as a plasmon. With such a loss a zero counts only if its width is under a fifth of its energy, and this one's width is more than that energy. The lowest zero that is sharp, or has little loss, is the plasmon at 12.71 eV.", "Up to 8 eV, the mean ε₂ of the transitions between bands has a local peak of 6.7 at 5.0 eV. It is already over 1 at 0.3 eV, the lowest energy that is looked at, so no onset is given. But it falls under 1 higher up. Counting only energies below 5 eV, it stays there longest from 1.77 eV, and that stretch ends at 3.45 eV. A clear window, in which it stays under 1 just above the plasmon, is looked for only where the plasmon lies under 5 eV.", "Between 0.5 and 5 eV, a small sphere of it in water absorbs with its most prominent peak at 3.32 eV, where its cross-section for each volume is 371 μm² per μm³ and ε is −3.6 + 0.95i. The sphere's plasmon needs ε₁ near −3.5 and a small ε₂.", "The remaining notes are on the crystal's structure and ground state.", "The crystal's relaxation began in space group R-3m with 2 atoms in the primitive cell, and ended within 0.03 Å of the higher symmetry of space group Pm-3m."]}, "run_times": {"this_property": ["r²SCAN single point with independent-particle optics (2 atoms, 1,372 k-points, 14 empty bands): 13 s on 4 vCPUs (AMD EPYC)."]}}